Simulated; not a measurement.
{"formula": "Nb5V5Si6", "space_group": "Pm", "property": "orbital make-up of the electronic states", "method": {"name": "r²SCAN, with Löwdin's projections of the states", "program": "our DFT code", "known_error": "In our tests on 61 crystals, our DFT code and VASP agreed within 0.05 eV on a centre and 1 point on a share nine times in ten, but another choice of orbitals often changes a share by 10 to 60% of itself, and typically moves a centre by 0.1 eV, or by 0.3 for an early metal's d and 0.7 for a metal's p."}, "notes": ["Our DFT code projects the states on free atoms' orbitals, made orthogonal by Löwdin's method, and our own script averages over energy, so counts and shares are approximate.", "A shell's centre is the mean energy of the middle 80% of its filled states, over all its element's atoms, and its marks are the means around their 10% and 90% points. Its count includes its share of the bonds, so a formally empty shell has one too.", "Energies are from the Fermi level, and states are counted down to −17 eV. A shell may have gaps between its marks, so its centre is a mean and needn't be a level. Weight in a distant band can pull a mark far out, and the centre too.", "Densities of states are of both spins, and are converged to about 5%, except beside narrow peaks and in dips. Those at the Fermi level are averaged over about 0.1 eV, so beside a steep edge they take in its tail.", "The rest of the states lies in shells that aren't named, such as most elements' outer s, or in no orbital, as between the atoms. Most metals' empty p shells aren't projected on, so their neighbours' counts and shares take in part of that weight.", "The remaining notes are on the crystal's structure and ground state.", "r²SCAN can give a metal moments that are too large, or that the real one lacks, and can choose the wrong order."], "caution": "The crystal's structure or ground state is in some doubt; see the notes after the results.", "values": {"filled_shells": {"Nb 4d": {"electrons_per_atom": 4.4, "centre_eV": -2.52, "lower_mark_eV": -6.0, "upper_mark_eV": -0.6}, "V 3d": {"electrons_per_atom": 4.0, "centre_eV": -1.99, "lower_mark_eV": -4.8, "upper_mark_eV": -0.4}, "Si 3p": {"electrons_per_atom": 2.9, "centre_eV": -3.77, "lower_mark_eV": -6.5, "upper_mark_eV": -1.8}}, "states_at_the_fermi_level_per_eV_per_atom": 0.6, "mean_states_per_eV_per_atom_in_ranges_from_the_fermi_level": {"−1.5 to 0 eV": 0.61, "−0.3 to 0 eV": 0.59, "0 to 0.3 eV": 0.63, "0 to 1.5 eV": 0.82}, "shares_at_the_fermi_level_percent": {"V 3d": 45, "Nb 4d": 44, "Si 3p": 5, "the rest": 7}, "states_at_the_fermi_level_per_eV_per_atom_of_its_element": {"Nb 4d": 0.83, "V 3d": 0.85, "Si 3p": 0.076}}, "structure": {"cell": {"a": 7.21, "b": 4.944, "c": 7.399, "beta": 118.85}, "sites": [["Nb", "1a", 0, 0, 0], ["Nb", "1a", 0.2229, 0, 0.7549], ["Nb", "1a", 0.477, 0, 0.2559], ["Nb", "1b", 0.2211, 0.5, 0.2553], ["Nb", "1b", 0.4414, 0.5, 0.0037], ["V", "1b", 0.9652, 0.5, 0.7487], ["V", "2c", 0.5532, 0.2504, 0.6696], ["V", "2c", 0.8874, 0.2504, 0.3327], ["Si", "1a", 0.2213, 0, 0.4055], ["Si", "1a", 0.6314, 0, 0.0018], ["Si", "1a", 0.8206, 0, 0.6009], ["Si", "1b", 0.2143, 0.5, 0.6032], ["Si", "1b", 0.6301, 0.5, 0.4122], ["Si", "1b", 0.8151, 0.5, 0.9971]], "relaxed_in": "r²SCAN", "starting_structure": "a calculated one from the Alexandria database"}, "ground_state": {"method": "r²SCAN", "program": "our DFT code", "energy_above_hull_meV_per_atom": 26, "magnetic_order": "ferromagnetic", "kind_of_order_is_decided_in_this_method": false}, "notes_on_the_results": {"notes": ["Within 1.5 eV of the Fermi level the density of states, per eV and atom and averaged over about 0.1 eV, is highest (0.99) at +1.15 eV. Within 1.5 eV of the Fermi level it is lowest (0.50) at −1.05 eV.", "The remaining notes are on the crystal's structure and ground state.", "The crystal's relaxation began in space group Amm2 with 16 atoms in the primitive cell, and didn't keep that symmetry.", "The magnetic order is undecided, since the lowest states are too close to rank with confidence."]}, "run_times": {"this_property": ["Our DFT code, r²SCAN single point with density of states (32 atoms, 105 k-points, 585-point k-mesh for the density of states, spin-polarised): 15 min on 16 vCPUs (AMD EPYC)."]}}